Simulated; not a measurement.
{"fragment": "Ir(acac)2", "formula": "IrC10H14O4", "abbreviations": {"acac": "acetylacetonate, C5H7O2"}, "face": "Ir(111)", "about": "Part of a network of reactions for the thermal atomic layer deposition of Ir on itself. The slab was cut from the crystal at rev-vdW-DF2's lattice (a = 3.859 Å), and is 11.1 Å thick, with its lowest 67% of atoms held. In rev-vdW-DF2's tests of this slab with Cl, CO and an adatom, a finer k-mesh than the energies' moved an energy of adsorption by up to 0.02 eV (1.0%), a wider cell (where the site was the same) by 0.05 eV (2.3%), and more held layers by 0.06 eV (2.9%), where the percentages are of those energies' mean size.", "method": "Plane-wave PAW DFT. rev-vdW-DF2 made the structures and vibrations, from starts that learned potentials proposed, and r²SCAN+rVV10, optB88-vdW and RPBE are single points on those structures. optB88-vdW is close kin to rev-vdW-DF2, so their agreement shows little, and RPBE has no dispersion, so it binds large fragments too weakly. A star marks what is adsorbed. Each fragment is alone in its cell on a clean face, where a film that grows is crowded and rough. Energies are electronic, with no zero-point energy unless they say so. The slab is Ir150, with its lowest 100 atoms held, in a cell of 1.61 nm² by 27.5 Å, with a dipole correction. Its k-mesh is 2×2 shifted for structures and 3×3 shifted for energies, which are extrapolated from a Gaussian smearing of 0.2 eV. Each energy had a search for lower electronic states. rev-vdW-DF2's also tested for a magnet, and the other methods have spin only where it found one. Free molecules and solids were relaxed in rev-vdW-DF2 too, in cells and meshes of their own, and each method has one cutoff for them and the slab. Atoms count as bonded within 1.22 times the sum of their covalent radii plus 0.1 Å, and hollows of different stacking aren't told apart. Wavenumbers are with the slab held still, so by the reduced mass the stretch of a bond to one of its atoms is too low, by up to about half where that atom is much the lighter.", "search": "The learned potential PET-MAD relaxed 64 starts, which were made by docking it at random sites. It then tried 32 changes to the lowest. Another learned potential relaxed 96 more starts. DFT relaxed 4 of the proposed structures.", "known_errors": ["Against 9 binding energies of H, O and small molecules on Ru, Rh and Ir, derived from measurements, the mean absolute error was 0.33 eV (29% of the mean size) in rev-vdW-DF2, 0.49 (43%) in r²SCAN+rVV10, 0.33 (29%) in optB88-vdW and 0.29 (25%) in RPBE. In rev-vdW-DF2, all of them were too strong. RPBE's error is mostly that of NH₃ and two alkanes, which it binds too weakly or not at all. In rev-vdW-DF2, 7 differences between them of over 0.2 eV (0.61 on average) were 25% off, and 100% had the right sign. So rev-vdW-DF2 missed our pass mark (0.2 eV and 25%, with differences under 50% off and 85% right in sign). Trends between faces are barely tested. No measured case had a halogen, a precursor or a large ligand, or was on Mo or a compound.", "In all 26 whole reactions that were checked against tabulated enthalpies (of metal halides, carbonyls and RuO₄), all four methods put the way from the gaseous precursor to the film too far uphill, by a mean 1.6 to 1.9 eV a molecule (47% to 57% of the mean size). Their spread doesn't show this error, and how it's shared among the steps is unknown.", "A random 75 early fragments were searched again, about three times as hard and from another seed. In rev-vdW-DF2 that found a state over 0.1 eV lower (3% of a mean formation energy) in 6 of them, by at most 0.8 eV. The larger ones among them had had about 50 to 65 starts on PET-MAD, where later ones have 112."], "first_starts_that_became_something_else_on_PET-MAD": {"IrH(CH3C(O)CC(CH3)O)(acac)*": 1, "Ir(CH3C(O)CC(CH3)O)(acac)* + H*": 1, "Ir(acac)* + acac*": 1}, "formation_energy_eV": {"reaction": "Ir(solid) + 10 CH4(g) + 4 H2O(g) → Ir(acac)2* + 17 H2(g)", "rev-vdW-DF2": 9.86, "r²SCAN+rVV10": 10.59, "optB88-vdW": 9.37, "RPBE": 14.65, "range": "5.28 eV, 47% of their mean size (1.22 eV without RPBE)", "signs": "agree"}, "in_rev-vdW-DF2": {"bonded": "Ir to 1 Ir; C to 1 Ir (×2)", "bonds_to_the_slab_Å": {"Ir1–Ir(s)": [2.62], "C8–Ir(s)": [2.28], "C22–Ir(s)": [2.28]}, "own_bonds_Å": {"C2–C6": 1.5, "Ir1–O7": 2.0, "C6–O7": 1.27, "C6–C8": 1.45, "C8–C10": 1.45, "C10–C11": 1.5, "Ir1–O15": 2.0, "C10–O15": 1.27, "C16–C20": 1.5, "Ir1–O21": 2.0, "C20–O21": 1.27, "C20–C22": 1.45, "C22–C24": 1.45, "C24–C25": 1.5, "Ir1–O29": 2.0, "C24–O29": 1.27}, "bader_charge_e": 0.24, "bader_charges_e": {"Ir1": 1.03, "C2": 0.01, "C6": 0.77, "O7": -1.06, "C8": -0.11, "C10": 0.77, "C11": 0.01, "O15": -1.06, "C16": 0.01, "C20": 0.77, "O21": -1.06, "C22": -0.11, "C24": 0.77, "C25": 0.01, "O29": -1.06}, "work_function_eV": {"clean": 5.75, "with_it": 4.21}, "d_band_centre_of_the_bonded_atoms_when_clean_eV": -2.13, "largest_move_of_a_slab_atom_Å": 0.14, "wavenumbers_cm-1": "41 47 53 96 97 115 122 125 135 165 167 170 174 189 189 195 216 233 258 284 292 295 304 307 317 396 418 459 472 473 479 575 589 620 649 688 695 859 861 909 912 943 944 974 978 978 979 999 999 1004 1006 1176 1177 1222 1222 1334 1335 1340 1342 1369 1373 1387 1390 1403 1404 1407 1408 1414 1416 1463 1467 1478 1495 2907 2908 2908 2910 2960 2961 2969 2969 3012 3012 3043 3044 3045 3046", "poses_and_their_eV_above_it_on_the_structures_mesh": [["Ir to 1 Ir; C to 1 Ir (×2)", 0.0], ["Ir to 1 Ir; C to 1 Ir (×4); O to 1 Ir (×2)", 0.07], ["Ir to 2 Ir; C to 1 Ir (×3)", 0.22], ["Ir to 2 Ir; C to 1 Ir (×2)", 0.22]], "structure_Å": "Ir1 0.00 0.00 2.75; C2 -3.81 1.83 3.23; H3 -4.40 0.91 3.15; H4 -4.29 2.64 2.65; H5 -3.79 2.15 4.29; C6 -2.39 1.60 2.81; O7 -1.94 0.42 2.97; C8 -1.59 2.73 2.38; H9 -2.14 3.68 2.46; C10 -0.20 2.87 2.80; C11 0.30 4.21 3.24; H12 -0.18 5.03 2.69; H13 1.39 4.28 3.13; H14 0.05 4.33 4.31; O15 0.59 1.89 2.96; C16 -0.31 -4.22 3.23; H17 0.15 -5.03 2.65; H18 -0.03 -4.36 4.29; H19 -1.40 -4.26 3.14; C20 0.19 -2.87 2.80; O21 -0.60 -1.89 2.96; C22 1.58 -2.74 2.38; H23 2.12 -3.69 2.46; C24 2.39 -1.61 2.81; C25 3.80 -1.85 3.24; H26 4.27 -2.67 2.69; H27 3.78 -2.13 4.31; H28 4.40 -0.93 3.13; O29 1.94 -0.43 2.96; Ir(s) -0.03 -0.01 0.13; Ir(s) -1.41 2.40 0.13; Ir(s) 1.36 -2.41 0.13"}, "run_times": ["a search for a fragment's poses with the learned potential PET-MAD (179 atoms): 831 s on 16 vCPUs (AMD EPYC).", "relaxations with a learned potential, and not DFT (179 atoms): 21 s on one shared H100.", "rev-vdW-DF2 relaxation of a slab, 5 runs (150 to 179 atoms): 177 to 525 s each on 16 vCPUs (AMD EPYC).", "a run of the DFT code that needed more memory, 3 runs (150 to 179 atoms): 219 to 240 s each on 16 vCPUs (AMD EPYC).", "rev-vdW-DF2 single point on a slab, with a search for lower electronic states, 3 runs (150 to 179 atoms): 575 to 814 s each on 32 vCPUs (AMD EPYC).", "r²SCAN+rVV10 single point on a slab, with a search for lower electronic states, 2 runs (150 to 179 atoms): 447 to 578 s each on 16 vCPUs (AMD EPYC).", "optB88-vdW single point on a slab, with a search for lower electronic states, 2 runs (150 to 179 atoms): 182 to 205 s each on 16 vCPUs (AMD EPYC).", "RPBE single point on a slab, with a search for lower electronic states, 2 runs (150 to 179 atoms): 120 to 161 s each on 16 vCPUs (AMD EPYC).", "rev-vdW-DF2 single point on a slab, with a search for lower electronic states (150 atoms): 62 s on 16 vCPUs (AMD EPYC).", "rev-vdW-DF2 force constants of an adsorbate by finite differences in the DFT code, 5 runs (179 atoms): 1,243 to 1,557 s each on 16 vCPUs (AMD EPYC)."]}